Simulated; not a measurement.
{"formula": "Ca2Ir4Ge3Sb", "space_group": "P-4m2", "property": "Mössbauer parameters", "of": {"nucleus": "121Sb"}, "method": {"name": "r²SCAN", "program": "dft", "known_error": "In our tests its isomer shifts missed 16 measured ones by 0.5 mm/s on average, and its quadrupole couplings missed 83 measured ones of various elements, three of them Sb's, by 10% in the median."}, "notes": ["The parameters are for atoms at rest. Velocities are for the γ ray of 37.13 keV. The coupling is eQVzz, for the ground level's tabulated quadrupole moment Q of −543 mb (Stone, IAEA, INDC(NDS)-0833, 2021).", "The isomer shift is against InSb, from the density at the nucleus by a straight line that is fitted to the measured shifts of 16 sites. In our tests that line put InSb itself at +0.47 mm/s, and not at zero. How well it ranks similar crystals hasn't been tested.", "Spin–orbit coupling is left out, which can move the gradients at and beside Ir and Sb. In our tests it moved some heavy elements' by next to nothing, and Bi's in Bi₂Se₃ by over half."], "structure": {"cell": {"a": 4.266, "c": 10.318}, "sites": [["Ca", "2g", 0, 0.5, 0.2394], ["Ir", "1a", 0, 0, 0], ["Ir", "1b", 0.5, 0.5, 0], ["Ir", "2g", 0, 0.5, 0.6367], ["Ge", "1c", 0.5, 0.5, 0.5], ["Ge", "2g", 0, 0.5, 0.8746], ["Sb", "1d", 0, 0, 0.5]], "relaxed_in": "r²SCAN", "starting_structure": "a calculated one from the Alexandria database"}, "values": {"sites": {"Sb": {"isomer_shift_mm_per_s": 2.31, "quadrupole_coupling_mm_per_s": 5.64, "Vzz_1e21_V_per_m2": -12.9, "asymmetry": 0, "Vzz_axis": "along c"}}}, "ground_state": {"method": "r²SCAN", "program": "dft", "energy_above_hull_meV_per_atom": 71, "magnetic_order": "none"}, "notes_on_the_results": {"notes": ["By Löwdin's projections, Sb's valence shell holds 1.49 s and 3.25 p electrons, of which the p orbital along the axis of Vzz holds 1.22 electrons, and the two across it 1.02 each on average. These counts move charge from anions to cations, so they compare only between sites with like neighbours, and to about 0.03 electron. In our tests an imbalance of under 0.2 electron followed the gradient poorly. In a few test crystals an s electron was worth about −19 mm/s of shift, and a p electron +1."]}, "run_times": {"this_property": ["r²SCAN single point with electric field gradients (10 atoms, 2,250 k-points): 33 s on 16 vCPUs (AMD EPYC).", "r²SCAN single point with electric field gradients (10 atoms, 968 k-points): 51 s on 4 vCPUs (AMD EPYC).", "r²SCAN single point (10 atoms, 486 k-points): 55 s on 4 vCPUs (AMD EPYC).", "Together these used 16 vCPU-minutes."]}}